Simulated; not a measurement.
{"series": "Guests making the same hops into vacancies of amorphous Ru₄₆W₂₈N₂₆, in which only the guest changes", "guest": "Rh", "host": "amorphous Ru₄₆W₂₈N₂₆", "what": "One Rh atom on a site of Ru or W, hopping into a vacancy of that site's element beside it. A real glass needn't diffuse by vacancies, which can close up, above all when it's warm.", "method": "Plane-wave PAW DFT in our DFT code, in neutral cells at the host's own lattice, with a Gaussian smearing of 0.1 eV and no vibrational terms. r²SCAN relaxed the atoms to about 0.025 eV/Å, and ran climbing-image elastic bands to 0.06, at the one k-point (¼, ¼, ¼) and without the program's default test that a top has only one unstable direction. Its energies are single points with a search for lower electronic states, on a shifted 2×2×2 mesh, with a smooth cutoff centred on 510 eV, and are extrapolated to no smearing. PBEsol and RPBE have the same structures, scaled to the host's volume in that functional, with no relaxation or search of their own, so a very low barrier can come out negative. They start from r²SCAN's state, or for a foreign guest from V to Ni afresh, with a moment on it.", "search": "The learned potential PET-MAD-S 1.6 tried 24 random vacancies, each with up to three of its nearest like atoms. 22 stayed open at both ends of a hop with a barrier, and each took its easiest such hop. r²SCAN ran 12 of them for the host's own atom, and these are among those that it confirmed. So they aren't a fair sample of all its sites, and probably favour that atom over a guest. A guest starts from that atom's band. The potential also relaxed three bowed paths for it, and r²SCAN ran the lowest that went another way, if that was about as low. Other neighbours' hops, and the vacancy's way back round the guest, weren't tried.", "definitions": "The substitution energy is that of exchanging a host atom for the guest, with both elements as reservoirs. It and the binding count from any lower state to which the host relaxed once its atom was put back (host_settled_by_eV). A vacancy's formation energy is against its own element too. The binding is positive where the guest makes the vacancy cheaper to form. The barrier is the path's top over its start. The activation over the host's own atom is the guest's barrier, less that atom's on the same hop and less the binding. An element's reference is its crystal, relaxed in each functional: face-centred cubic Rh; hexagonal close-packed Ru; body-centred cubic W. A rate is (kT/h) exp(−barrier/kT), with that prefactor assumed, for a guest that is already at the start. It ignores the hop back, and so is no rate of diffusion. Neighbours lie within 0.45 Å of the sum of the two covalent radii. Charges and volumes are Bader's, and are null where the program warned of unstable basins at or beside the guest, and for Be, whose charges proved erratic. Moments are Hirshfeld's, and in a host that is otherwise no magnet a small one on the cell alone may be an artefact. atoms_near lists those within 3.6 Å of the guest, by their x, y and z from it in Å. band is at the one k-point, and gives each image's distance of the guest from its start in Å, and its energy in eV. Of the other bands, an unfinished one was usually stopped as too high, so its top is no saddle, and one to no well ends under 0.05 eV below its top. band's_warnings are the program's own codes. estimated_change_at_a_relaxed_volume_eV comes from the pressures and the bulk modulus, and isn't included in any value.", "lab_check": "This sort of host hasn't been checked. In metallic glasses, changes between guests in the main method's mean activation over the host's own atom missed those in measured activation energies of diffusion by 105% of their size.", "known_errors": "Sites differ, and one guest's barriers in one host scatter by a median 60% of their mean. A missed path leaves a barrier too high. Twice as many bowed paths from another seed moved 48 barriers by a mean of 0.000 eV (0.0% of their mean size). Going from the one k-point to the mesh moved 1309 barriers of voids and vacancies by a mean of 0.05 eV (5% of their mean size), and a 3×3×3 mesh then moved 16 voids' barriers by a mean of 0.02 eV (1% of their mean size). VASP's r²SCAN, on the same structures, differed from 23 barriers by a mean of 0.005 eV (0.5% of their mean size). The test of a top's order left 13 voids' barriers unchanged, 12 of them in metallic glasses. Three more, in trial cells of nitrides, gave no comparison, as the repeat found a lower start. No larger cell was tried.", "the_host": {"cells": "3 periodic cells with no surface, chosen from four or five for a low energy and no strong Bragg peak, though so small a cell can be partly ordered or demixed. Learned potentials quenched them from the melt (NEP89, under 1 GPa, at about 9 and 30 K/ps; PET-MAD-S 1.6 at about 200 K/ps), with springs to keep hot anions from pairing. The learned PET-MAD-S 1.6 annealed each briefly and kept whichever of 400 or more local disturbances, swaps of unlike atoms among them, lowered it, and r²SCAN relaxed it to about zero stress. Such a glass can still settle further, and a deposited film can be more porous, less pure or crystalline.", "atoms_in_a_cell": {"N": 28, "Ru": 50, "W": 30}, "in_r²SCAN_without_spin": {"density_g_cm3": 13.04, "one_cell's_rough_bulk_modulus_GPa": 260, "states_at_the_Fermi_level_per_eV_and_atom": 0.58, "mean_Bader_charges_e": {"N": -1.32, "Ru": -0.07, "W": 1.34}}}, "over_the_hops": {"on_Ru_sites": {"substitution_energy_eV": {"count": 2, "mean": {"r²SCAN": -0.03, "PBEsol": -0.03, "RPBE": -0.03}, "r²SCAN's_range": [-0.08, 0.01], "r²SCAN's_standard_error": 0.04, "methods'_agreement_beyond_0.05_eV": {"on_each_member's_sign": {"agree": 1, "disagree": 0, "too_close_to_tell": 1}, "on_each_pair's_order": {"agree": 1, "disagree": 0}}}, "binding_to_the_vacancy_eV": {"count": 2, "mean": {"r²SCAN": 0.1, "PBEsol": 0.12, "RPBE": 0.11}, "r²SCAN's_range": [0.09, 0.11], "r²SCAN's_standard_error": 0.01, "methods'_agreement_beyond_0.05_eV": {"on_each_member's_sign": {"agree": 2, "disagree": 0}, "on_each_pair's_order": {"agree": 0, "disagree": 0, "too_close_to_tell": 1}}}, "barrier_eV": {"count": 2, "mean": {"r²SCAN": 0.62, "PBEsol": 0.63, "RPBE": 0.6}, "r²SCAN's_range": [0.27, 0.96], "r²SCAN's_standard_error": 0.35, "methods'_agreement_beyond_0.05_eV": {"on_each_member's_sign": {"agree": 2, "disagree": 0}, "on_each_pair's_order": {"agree": 1, "disagree": 0}}}, "activation_over_the_host's_own_atom_eV": {"count": 2, "mean": {"r²SCAN": -0.38, "PBEsol": -0.37, "RPBE": -0.36}, "r²SCAN's_range": [-0.43, -0.32], "r²SCAN's_standard_error": 0.05, "methods'_agreement_beyond_0.05_eV": {"on_each_member's_sign": {"agree": 2, "disagree": 0}, "on_each_pair's_order": {"agree": 1, "disagree": 0}}}}, "on_W_sites": {"substitution_energy_eV": {"count": 2, "mean": {"r²SCAN": 0.89, "PBEsol": 1.03, "RPBE": 0.86}, "r²SCAN's_range": [0.58, 1.2], "r²SCAN's_standard_error": 0.31, "methods'_agreement_beyond_0.05_eV": {"on_each_member's_sign": {"agree": 2, "disagree": 0}, "on_each_pair's_order": {"agree": 1, "disagree": 0}}}, "binding_to_the_vacancy_eV": {"count": 2, "mean": {"r²SCAN": -0.1, "PBEsol": 0.01, "RPBE": -0.14}, "r²SCAN's_range": [-0.39, 0.2], "r²SCAN's_standard_error": 0.3, "methods'_agreement_beyond_0.05_eV": {"on_each_member's_sign": {"agree": 2, "disagree": 0}, "on_each_pair's_order": {"agree": 1, "disagree": 0}}}, "barrier_eV": {"count": 2, "mean": {"r²SCAN": 0.96, "PBEsol": 0.98, "RPBE": 0.89}, "r²SCAN's_range": [0.88, 1.04], "r²SCAN's_standard_error": 0.08, "methods'_agreement_beyond_0.05_eV": {"on_each_member's_sign": {"agree": 2, "disagree": 0}, "on_each_pair's_order": {"agree": 0, "disagree": 1}}}, "activation_over_the_host's_own_atom_eV": {"count": 2, "mean": {"r²SCAN": -0.24, "PBEsol": -0.32, "RPBE": -0.27}, "r²SCAN's_range": [-0.32, -0.16], "r²SCAN's_standard_error": 0.08, "methods'_agreement_beyond_0.05_eV": {"on_each_member's_sign": {"agree": 2, "disagree": 0}, "on_each_pair's_order": {"agree": 1, "disagree": 0}}}}}, "hops": [{"hop": 1, "cell": 1, "between_sites_of": "W", "doubts": ["Some of these results are doubtful; see the notes after them."], "barrier_eV": {"r²SCAN": 1.04, "PBEsol": 0.94, "RPBE": 1.09}, "end_over_start_eV": {"r²SCAN": 0.78, "PBEsol": 0.76, "RPBE": 0.87}, "substitution_energy_eV": {"r²SCAN": 0.58, "PBEsol": 0.77, "RPBE": 0.59}, "binding_to_the_vacancy_eV": {"r²SCAN": 0.2, "PBEsol": 0.43, "RPBE": 0.24}, "activation_over_the_host's_own_atom_eV": {"r²SCAN": -0.32, "PBEsol": -0.51, "RPBE": -0.38}, "barrier_of_the_host's_own_atom_eV": {"r²SCAN": 1.16, "PBEsol": 1.02, "RPBE": 1.23}, "vacancy's_formation_energy_with_no_guest_eV": {"PBEsol": 1.94, "RPBE": 1.07}, "log10_of_the_hop's_rate_per_s": {"100 °C": {"r²SCAN": -1.2, "PBEsol": 0.1, "RPBE": -1.8, "spread": 1.9}, "400 °C": {"r²SCAN": 5.3, "PBEsol": 6.1, "RPBE": 5.0, "spread": 1.1}}, "in_r²SCAN": {"with_no_vacancy": {"distance_from_the_site_Å": 0.6, "neighbours": {"N": {"count": 2, "shortest_Å": 2.03, "mean_Å": 2.05}, "Ru": {"count": 7, "shortest_Å": 2.62, "mean_Å": 2.86}, "W": {"count": 4, "shortest_Å": 2.68, "mean_Å": 2.94}}, "charge_e": 0.0, "volume_Å³": 14.9, "moment_μB": 0.0}, "at_the_start": {"neighbours": {"N": {"count": 2, "shortest_Å": 1.97, "mean_Å": 2.0}, "Ru": {"count": 6, "shortest_Å": 2.56, "mean_Å": 2.87}, "W": {"count": 3, "shortest_Å": 2.7, "mean_Å": 2.94}}, "charge_e": 0.1, "volume_Å³": 16.0, "moment_μB": 0.0, "atoms_near": "N 1.79 -0.80 -0.14; N 0.63 1.82 0.66; Ru 0.81 -2.35 -0.62; Ru -1.70 -2.09 0.12; W -1.16 1.97 1.45; W -0.92 -0.90 -2.44; Ru -1.30 1.78 -1.74; Ru -2.79 0.21 -0.23; Ru -0.15 -2.05 2.42; Ru 2.37 -1.48 1.55; N 0.70 -1.95 -2.56; Ru -2.12 -0.55 2.55; W 0.94 3.15 -0.73"}, "at_the_top": {"neighbours": {"N": {"count": 3, "shortest_Å": 1.94, "mean_Å": 2.09}, "Ru": {"count": 3, "shortest_Å": 2.71, "mean_Å": 2.94}, "W": {"count": 3, "shortest_Å": 2.73, "mean_Å": 2.91}}, "charge_e": 0.37, "volume_Å³": 16.8, "moment_μB": 0.0, "atoms_near": "N 1.27 -1.44 0.34; N -0.15 1.44 1.39; N 1.00 1.01 -1.83; Ru -0.01 -2.71 -0.04; W 0.14 2.73 -0.07; W -1.74 -1.28 -1.77; Ru -2.21 1.45 -1.02; N -0.17 -2.36 -2.00; W -1.95 1.43 2.11; Ru 1.58 -1.85 2.21; N -1.00 -0.03 -3.24; Ru -2.45 -2.45 0.80; W 2.61 1.89 -1.52; Ru -3.53 -0.23 0.49; N -1.02 3.06 -1.60"}, "moving_most_across_the_top": "the guest", "at_the_end": {"neighbours": {"N": {"count": 3, "shortest_Å": 1.88, "mean_Å": 2.01}, "Ru": {"count": 2, "shortest_Å": 2.74, "mean_Å": 2.82}, "W": {"count": 4, "shortest_Å": 2.59, "mean_Å": 3.0}}, "charge_e": 0.41, "volume_Å³": 16.4, "moment_μB": 0.0}, "jump_Å": 1.63, "neighbours_left_behind": 4, "other_atoms_that_moved_over_1_Å": [], "band": [[0.0, 0.0], [0.1, 0.03], [0.3, 0.18], [0.6, 0.54], [0.9, 0.9], [1.1, 1.05], [1.3, 0.98], [1.4, 0.86], [1.5, 0.78], [1.6, 0.75]], "moved_with_spin": false, "rise_in_the_cell's_pressure_from_start_to_top_GPa": -0.6, "estimated_change_at_a_relaxed_volume_eV": {"barrier": -0.02}}, "notes_on_the_results": {"doubts": ["At the end, the guest lies over 1 Å from its place in the hop of the host's own atom."]}}, {"hop": 2, "cell": 1, "between_sites_of": "W", "barrier_eV": {"r²SCAN": 0.88, "PBEsol": 1.02, "RPBE": 0.7}, "end_over_start_eV": {"r²SCAN": -0.39, "PBEsol": -0.33, "RPBE": -0.34}, "substitution_energy_eV": {"r²SCAN": 1.2, "PBEsol": 1.28, "RPBE": 1.13}, "binding_to_the_vacancy_eV": {"r²SCAN": -0.39, "PBEsol": -0.4, "RPBE": -0.53}, "activation_over_the_host's_own_atom_eV": {"r²SCAN": -0.16, "PBEsol": -0.14, "RPBE": -0.16}, "barrier_of_the_host's_own_atom_eV": {"r²SCAN": 1.44, "RPBE": 1.39}, "log10_of_the_hop's_rate_per_s": {"100 °C": {"r²SCAN": 1.0, "PBEsol": -0.9, "RPBE": 3.5, "spread": 4.4}, "400 °C": {"r²SCAN": 6.5, "PBEsol": 5.5, "RPBE": 7.9, "spread": 2.4}}, "in_r²SCAN": {"with_no_vacancy": {"distance_from_the_site_Å": 0.2, "neighbours": {"N": {"count": 2, "shortest_Å": 2.07, "mean_Å": 2.09}, "Ru": {"count": 8, "shortest_Å": 2.65, "mean_Å": 2.87}, "W": {"count": 4, "shortest_Å": 2.84, "mean_Å": 2.99}}, "charge_e": 0.17, "volume_Å³": 13.9, "moment_μB": 0.0}, "at_the_start": {"neighbours": {"N": {"count": 3, "shortest_Å": 2.02, "mean_Å": 2.04}, "Ru": {"count": 7, "shortest_Å": 2.68, "mean_Å": 2.95}, "W": {"count": 3, "shortest_Å": 2.75, "mean_Å": 3.04}}, "charge_e": 0.43, "volume_Å³": 14.2, "moment_μB": 0.0}, "at_the_top": {"neighbours": {"N": {"count": 3, "shortest_Å": 1.9, "mean_Å": 1.93}, "Ru": {"count": 5, "shortest_Å": 2.76, "mean_Å": 3.02}, "W": {"count": 3, "shortest_Å": 3.07, "mean_Å": 3.19}}, "charge_e": 0.67, "volume_Å³": 15.7, "moment_μB": 0.0, "atoms_near": "N 1.08 -1.53 0.33; N 1.09 1.60 -0.13; N -1.72 0.14 -0.92; Ru -0.39 2.59 0.89; Ru 1.88 1.34 1.62; Ru -2.56 -1.47 0.02; W -2.55 1.71 -0.10; N -1.27 -2.75 -0.86; W 1.99 -1.63 1.96; Ru 0.01 -3.19 0.69; W -1.73 -0.62 -2.70; Ru 0.18 -2.47 -2.19; Ru -0.47 1.67 -2.87; N 2.43 0.09 -2.41"}, "moving_most_across_the_top": "the guest", "at_the_end": {"neighbours": {"N": {"count": 4, "shortest_Å": 2.0, "mean_Å": 2.05}, "Ru": {"count": 4, "shortest_Å": 2.65, "mean_Å": 2.92}, "W": {"count": 3, "shortest_Å": 2.77, "mean_Å": 3.08}}, "charge_e": 0.72, "volume_Å³": 13.1, "moment_μB": 0.0}, "jump_Å": 2.26, "neighbours_left_behind": 10, "other_atoms_that_moved_over_1_Å": [], "band": [[0.0, 0.0], [0.1, 0.03], [0.1, 0.18], [0.4, 0.71], [0.8, 0.92], [1.1, 0.8], [1.4, 0.68], [1.7, 0.36], [2.0, -0.17], [2.2, -0.37], [2.3, -0.41]], "moved_with_spin": false, "rise_in_the_cell's_pressure_from_start_to_top_GPa": 1.53, "estimated_change_at_a_relaxed_volume_eV": {"barrier": 0.03}}}, {"hop": 3, "cell": 2, "between_sites_of": "Ru", "doubts": ["Some of these results are doubtful; see the notes after them."], "barrier_eV": {"r²SCAN": 0.96, "PBEsol": 0.91, "RPBE": 1.04}, "end_over_start_eV": {"r²SCAN": 0.97, "PBEsol": 0.9, "RPBE": 1.05}, "substitution_energy_eV": {"r²SCAN": -0.08, "PBEsol": -0.06, "RPBE": -0.06}, "binding_to_the_vacancy_eV": {"r²SCAN": 0.11, "PBEsol": 0.13, "RPBE": 0.11}, "activation_over_the_host's_own_atom_eV": {"r²SCAN": -0.32, "PBEsol": -0.34, "RPBE": -0.33}, "barrier_of_the_host's_own_atom_eV": {"r²SCAN": 1.18, "PBEsol": 1.12, "RPBE": 1.26}, "vacancy's_formation_energy_with_no_guest_eV": {"r²SCAN": 0.17, "PBEsol": 0.48, "RPBE": 0.08}, "log10_of_the_hop's_rate_per_s": {"100 °C": {"r²SCAN": -0.1, "PBEsol": 0.6, "RPBE": -1.1, "spread": 1.7}, "400 °C": {"r²SCAN": 5.9, "PBEsol": 6.3, "RPBE": 5.4, "spread": 0.9}}, "in_r²SCAN": {"with_no_vacancy": {"distance_from_the_site_Å": 0.0, "neighbours": {"N": {"count": 1, "shortest_Å": 2.03, "mean_Å": 2.03}, "Ru": {"count": 7, "shortest_Å": 2.56, "mean_Å": 2.7}, "W": {"count": 3, "shortest_Å": 2.65, "mean_Å": 2.75}}, "charge_e": -0.23, "volume_Å³": 14.4, "moment_μB": 0.0}, "at_the_start": {"neighbours": {"N": {"count": 1, "shortest_Å": 2.0, "mean_Å": 2.0}, "Ru": {"count": 6, "shortest_Å": 2.56, "mean_Å": 2.75}, "W": {"count": 4, "shortest_Å": 2.67, "mean_Å": 2.98}}, "charge_e": -0.14, "volume_Å³": 16.1, "moment_μB": 0.0}, "at_the_top": {"neighbours": {"N": {"count": 1, "shortest_Å": 2.08, "mean_Å": 2.08}, "Ru": {"count": 6, "shortest_Å": 2.66, "mean_Å": 2.86}, "W": {"count": 4, "shortest_Å": 2.79, "mean_Å": 3.02}}, "charge_e": -0.02, "volume_Å³": 16.5, "moment_μB": 0.0, "atoms_near": "N -1.93 -0.31 0.71; N -1.32 -0.92 -2.07; Ru 1.92 -1.15 1.43; Ru 2.54 0.55 -0.57; Ru -1.97 1.76 0.49; W 0.35 2.74 -0.40; Ru 0.88 -2.68 -0.46; W -2.87 -0.08 -1.03; W 0.49 -1.34 -2.71; N 2.08 -0.15 -2.34; Ru -0.20 -2.48 1.95; Ru 0.90 1.50 -2.63; W 1.82 1.37 2.22; N 2.25 2.36 0.47; Ru -1.85 2.12 -2.20"}, "moving_most_across_the_top": "the guest", "at_the_end": {"neighbours": {"N": {"count": 2, "shortest_Å": 2.11, "mean_Å": 2.32}, "Ru": {"count": 6, "shortest_Å": 2.65, "mean_Å": 2.87}, "W": {"count": 4, "shortest_Å": 2.77, "mean_Å": 3.0}}, "charge_e": -0.03, "volume_Å³": 16.3, "moment_μB": 0.0}, "jump_Å": 1.79, "neighbours_left_behind": 5, "other_atoms_that_moved_over_1_Å": [], "band": [[0.0, 0.0], [0.2, 0.14], [0.6, 0.42], [1.0, 0.63], [1.3, 0.82], [1.6, 0.92], [1.8, 0.92]], "moved_with_spin": false, "rise_in_the_cell's_pressure_from_start_to_top_GPa": -0.95, "estimated_change_at_a_relaxed_volume_eV": {"barrier": -0.05}}, "notes_on_the_results": {"doubts": ["The end lies under 0.05 eV below the top, on the band or in the single points, so the guest may fall straight back."]}}, {"hop": 4, "cell": 3, "between_sites_of": "Ru", "barrier_eV": {"r²SCAN": 0.27, "PBEsol": 0.35, "RPBE": 0.17}, "end_over_start_eV": {"r²SCAN": -0.83, "PBEsol": -0.69, "RPBE": -0.89}, "substitution_energy_eV": {"r²SCAN": 0.01, "PBEsol": 0.0, "RPBE": 0.01}, "binding_to_the_vacancy_eV": {"r²SCAN": 0.09, "PBEsol": 0.12, "RPBE": 0.11}, "activation_over_the_host's_own_atom_eV": {"r²SCAN": -0.43, "PBEsol": -0.41, "RPBE": -0.4}, "barrier_of_the_host's_own_atom_eV": {"r²SCAN": 0.61, "PBEsol": 0.64, "RPBE": 0.46}, "log10_of_the_hop's_rate_per_s": {"100 °C": {"r²SCAN": 9.2, "PBEsol": 8.2, "RPBE": 10.6, "spread": 2.4}, "400 °C": {"r²SCAN": 11.1, "PBEsol": 10.5, "RPBE": 11.9, "spread": 1.4}}, "in_r²SCAN": {"with_no_vacancy": {"distance_from_the_site_Å": 0.0, "neighbours": {"N": {"count": 2, "shortest_Å": 2.07, "mean_Å": 2.21}, "Ru": {"count": 5, "shortest_Å": 2.57, "mean_Å": 2.66}, "W": {"count": 4, "shortest_Å": 2.78, "mean_Å": 2.83}}, "charge_e": -0.09, "volume_Å³": 14.4, "moment_μB": 0.0}, "at_the_start": {"neighbours": {"N": {"count": 2, "shortest_Å": 2.12, "mean_Å": 2.24}, "Ru": {"count": 4, "shortest_Å": 2.59, "mean_Å": 2.67}, "W": {"count": 4, "shortest_Å": 2.77, "mean_Å": 2.82}}, "charge_e": -0.09, "volume_Å³": 15.9, "moment_μB": 0.0, "atoms_near": "N -0.60 -0.21 -2.03; N -2.16 -0.79 0.47; Ru 2.36 -0.05 -1.07; Ru -0.74 2.54 -0.10; Ru 1.70 1.97 0.64; W -2.44 0.42 -1.24; Ru 0.63 -1.89 -1.94; W -1.13 -1.61 2.00; W 1.25 -2.44 0.66; W 2.24 -0.12 1.81; N 0.81 -1.48 2.57; N -0.72 -3.17 0.72; N 2.97 -1.49 0.41; Ru 1.08 0.30 -3.37"}, "at_the_top": {"neighbours": {"N": {"count": 1, "shortest_Å": 2.22, "mean_Å": 2.22}, "Ru": {"count": 5, "shortest_Å": 2.52, "mean_Å": 2.87}, "W": {"count": 4, "shortest_Å": 2.56, "mean_Å": 2.8}}, "charge_e": -0.17, "volume_Å³": 16.6, "moment_μB": 0.0, "atoms_near": "N -1.89 -1.12 -0.29; Ru -0.59 2.29 -0.89; W -0.94 -2.00 1.30; Ru 1.90 1.77 -0.12; N 1.04 -1.82 1.74; W 2.52 -0.40 1.08; W -2.03 0.03 -1.98; Ru 2.33 -0.28 -1.70; W 1.43 -2.67 -0.19; Ru -2.77 -0.19 1.31; N -0.44 -0.58 -3.05; Ru 0.70 -0.43 3.17; Ru 0.30 3.14 1.40; N -0.52 -3.48 -0.02; W -2.39 2.37 1.19"}, "moving_most_across_the_top": "the guest", "at_the_end": {"neighbours": {"Ru": {"count": 6, "shortest_Å": 2.58, "mean_Å": 2.71}, "W": {"count": 5, "shortest_Å": 2.76, "mean_Å": 2.85}}, "charge_e": -0.49, "volume_Å³": 16.6, "moment_μB": 0.0}, "jump_Å": 2.47, "neighbours_left_behind": 6, "other_atoms_that_moved_over_1_Å": [], "band": [[0.0, 0.0], [0.3, 0.1], [0.8, 0.2], [1.3, -0.01], [1.9, -0.49], [2.3, -0.88], [2.5, -0.98]], "moved_with_spin": false, "rise_in_the_cell's_pressure_from_start_to_top_GPa": 0.25, "estimated_change_at_a_relaxed_volume_eV": {"barrier": 0.01}}}], "run_times": ["r²SCAN relaxations and elastic bands in our DFT code, for a hop into a vacancy, 3 runs (107 atoms): 35 to 79 s each on one H200.", "searches for lower electronic states, and single points in r²SCAN, PBEsol and RPBE, in our DFT code, 10 runs (107 to 108 atoms): 39 to 167 s each on one H200.", "a search for paths on the learned potential PET-MAD-S 1.6, 4 runs (107 atoms): 460 to 903 s each on 4 vCPUs (AMD EPYC).", "r²SCAN relaxations and elastic bands in our DFT code, for a hop into a vacancy, 4 runs (107 atoms): 447 to 996 s each on 16 vCPUs (AMD EPYC, Intel Xeon).", "r²SCAN relaxations in our DFT code, of a guest on the host's site, 4 runs (108 atoms): 192 to 246 s each on 8 vCPUs (AMD EPYC).", "searches for lower electronic states, and single points in r²SCAN, PBEsol and RPBE, in our DFT code, 4 runs (108 atoms): 932 to 3,312 s each on 16 vCPUs (AMD EPYC, Intel Xeon).", "r²SCAN relaxations and elastic bands in our DFT code, for a hop into a vacancy (107 atoms): 40 s on one H100.", "r²SCAN relaxation of an element's crystal in our DFT code, 3 runs (1 to 2 atoms): 9 to 12 s each on 8 vCPUs (AMD EPYC).", "PBEsol relaxation of an element's crystal in our DFT code, 3 runs (1 to 2 atoms): 7 to 9 s each on 8 vCPUs (AMD EPYC).", "RPBE relaxation of an element's crystal in our DFT code, 3 runs (1 to 2 atoms): 8 to 9 s each on 8 vCPUs (AMD EPYC).", "searches for lower electronic states, and single points in r²SCAN, PBEsol and RPBE, in our DFT code (108 atoms): 50 s on one H100."]}